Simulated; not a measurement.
{"formula": "BaY2F8", "space_group": "P4/mmm", "property": "lattice thermal conductivity", "of": {"temperature_K": 300}, "method": {"name": "the phonons' Boltzmann equation with three-phonon, four-phonon and isotope scattering, and wave-like tunnelling between branches, on forces from r²SCAN", "program": "The DFT code, phono3py 4.13 and FourPhonon 1.3, with our own scripts for the force constants", "known_error": "In our test of r²SCAN near 300 K on 7 crystals with such strongly damped phonons, it was typically a factor of 1.4 from the measured value, and mostly too low."}, "notes": ["The crystal is taken as perfectly ordered, and any mixing of its elements on one kind of site, as in a solid solution, would usually lower the conductivity, and greatly if their masses differ widely.", "The conductivity is a mean over directions, for the perfect lattice as it is at 0 K, whether or not that survives to this temperature.", "The force constants were fitted to the forces in 80 randomly displaced supercells, with Born charges found by perturbation theory with r²SCAN.", "The strongest bonds set the cubic forces' share, which says little of a loosely held atom.", "The carriers' medians are weighted by the heat that each mode carries, and that of the free path needn't be the product of the other two. These medians follow whichever modes still carry the heat, so more scattering can raise them.", "Branches are counted from the lowest at each wavevector.", "The phonons' mesh has 729 wavevectors, and a listed mode's share of the heat is that of all its equivalent wavevectors together. The modes nearest Γ also stand for the longer waves that the mesh misses, so their shares, and those of the lowest frequencies, depend on the mesh.", "Tunnelling between branches is in the conductivity, and is left out of the shares of the heat and of the medians.", "Wavevectors q are in the reciprocal axes of the conventional cell.", "The remaining notes are on the crystal's structure and ground state.", "The gap of a halide in r²SCAN is typically 25 to 35% too narrow, by our tests."], "caution": "Some of these results are doubtful; see the notes after them.", "values": {"conductivity_W_per_m_K": 4.5, "conductivity_by_axis_W_per_m_K": {"a": 5.0, "b": 5.0, "c": 3.6}, "isotopically_pure_conductivity_W_per_m_K": 4.5, "conductivity_in_100_nm_grains_W_per_m_K": 3.3, "conductivity_by_axis_within_one_100_nm_grain_W_per_m_K": {"a": 3.8, "b": 3.8, "c": 2.4}, "frequency_below_which_heat_is_carried_in_100_nm_grains_cm-1": {"50%": 75, "90%": 243}, "percent_of_heat_by_the_lowest_three_branches_in_100_nm_grains": 54, "lattice_thermal_diffusivity_mm2_per_s": 2.1, "isochoric_heat_capacity_MJ_per_m3_K": 2.18, "heat_carriers": {"median_free_path_nm": 17, "median_speed_km_per_s": 2.7, "median_lifetime_ps": 7.3, "percent_of_heat_capacity_that_carries_half_the_heat": 1.4}, "frequency_below_which_heat_is_carried_cm-1": {"50%": 54, "90%": 217}, "percent_of_heat_by_frequency_cm-1": {"0 to 50": 46, "50 to 100": 23, "100 to 150": 9, "150 to 200": 9, "200 to 250": 5, "250 to 300": 3, "over 300": 3}, "percent_of_heat_by_branch": {"1": 18, "2": 26, "3": 22, "4": 2, "5": 2, "6": 3, "7 to 33": 26}, "modes_that_carry_the_most_heat": [{"branch": 3, "at": "q = (1/9, 0, 0)", "equivalent_wavevectors": 4, "frequency_cm-1": 39, "speed_km_per_s": 5.5, "lifetime_ps": 32, "percent_of_heat": 5.8}, {"branch": 2, "at": "q = (1/9, 0, 1/9)", "equivalent_wavevectors": 8, "frequency_cm-1": 29, "speed_km_per_s": 3.1, "lifetime_ps": 48, "percent_of_heat": 4.4}, {"branch": 3, "at": "q = (1/9, 0, 1/9)", "equivalent_wavevectors": 8, "frequency_cm-1": 46, "speed_km_per_s": 5.0, "lifetime_ps": 18, "percent_of_heat": 4.2}, {"branch": 3, "at": "q = (0, 0, 1/9)", "equivalent_wavevectors": 2, "frequency_cm-1": 30, "speed_km_per_s": 5.0, "lifetime_ps": 59, "percent_of_heat": 3.5}, {"branch": 2, "at": "q = (1/9, 0, 0)", "equivalent_wavevectors": 4, "frequency_cm-1": 21, "speed_km_per_s": 2.8, "lifetime_ps": 56, "percent_of_heat": 2.7}, {"branch": 1, "at": "q = (1/9, 0, 0)", "equivalent_wavevectors": 4, "frequency_cm-1": 18, "speed_km_per_s": 2.5, "lifetime_ps": 56, "percent_of_heat": 2.1}, {"branch": 2, "at": "q = (1/9, 1/9, 1/9)", "equivalent_wavevectors": 8, "frequency_cm-1": 34, "speed_km_per_s": 2.9, "lifetime_ps": 29, "percent_of_heat": 2.1}, {"branch": 2, "at": "q = (1/9, 1/9, 0)", "equivalent_wavevectors": 4, "frequency_cm-1": 32, "speed_km_per_s": 3.1, "lifetime_ps": 44, "percent_of_heat": 2.1}], "heat_capacity_weighted_anharmonic_linewidth_percent_of_frequency": 4.2, "cubic_forces_at_classical_thermal_displacements_percent_of_harmonic": 19, "four_phonon_percent_of_heat_carrying_phonons_scattering": 6, "tunnelling_percent_of_conductivity": 8}, "measured": ["Measured on BaY2F8 (monoclinic, C2/m): thermal conductivity 3.5 W/(m K) (300 K)."], "structure": {"cell": {"a": 5.391, "c": 6.305}, "sites": [["Ba", "1a", 0, 0, 0], ["Y", "2e", 0, 0.5, 0.5], ["F", "8r", 0.2465, 0.2465, 0.2996]], "relaxed_in": "r²SCAN", "starting_structure": "a calculated one from the Alexandria database"}, "ground_state": {"method": "r²SCAN", "program": "dft", "energy_above_hull_meV_per_atom": 104, "magnetic_order": "none"}, "notes_on_the_results": {"notes": ["The conductivity would be 6% higher without four-phonon scattering, and 1% lower in the relaxation-time approximation.", "Our own correction for the longest sound waves, which phono3py's mesh samples poorly, gives 12% of the conductivity.", "The grains' walls are taken to scatter every phonon. The conductivity in grains includes 0.38 W/(m K) of tunnelling, which was calculated again with the walls' scattering added to the modes' widths. The values by axis within one grain include tunnelling.", "Tunnelling isn't calculated again for the mean values without four-phonon scattering and with one isotope of each element, but is held at 0.38 W/(m K).", "By the fitted force constants, the lowest optical mode at Γ is 56 cm⁻¹, moving the atoms mostly perpendicular to c, with 100% of its kinetic energy on F; and the lowest mode of the waves that double the cell, at A, is 22 cm⁻¹, with 44% of its kinetic energy on Ba, 32% on Y and 24% on F. Under 40 cm⁻¹ the fit can be off by tens of cm⁻¹, and can hide a weak instability. A mode can be low because its atoms are heavy, so these shares needn't show which atom is held most loosely.", "At 300 K its phonons are strongly damped. Heat then also shifts their frequencies, which is left out, and can change the value by a third or more.", "A separate calculation of its harmonic spectrum, by frozen waves, found no imaginary mode at its own wavevectors.", "The remaining notes are on the crystal's structure and ground state.", "The crystal lies 104 meV per atom above another structure of this formula, one from the Materials Project in space group C2/m."]}, "run_times": {"this_property": ["Drawing of randomly displaced supercells: 2 s on 4 vCPUs (AMD EPYC).", "r²SCAN single point, 66 runs: from 12 s (33 atoms, 4 k-points) to 39 s (44 atoms, 2×2×2 k-mesh) on 4 vCPUs (Intel Xeon), summing to 27 min.", "r²SCAN single point, 18 runs: from 4 s (55 atoms, 6 k-points) to 17 s (55 atoms, 2×2×2 k-mesh) on 16 vCPUs, summing to 2.9 min.", "r²SCAN DFPT permittivity and Born charges with their ground state (11 atoms, 54 k-points, further k-points of its own for the field's response): 19 s on 4 vCPUs (Intel Xeon).", "phono3py and FourPhonon, phonon Boltzmann transport with three-phonon scattering and randomly sampled four-phonon processes, after a fit of force constants to given forces (11 atoms, 729 three-phonon q-points): 2.3 min on 16 vCPUs (AMD EPYC).", "Together these used 3.2 vCPU-hours."]}}